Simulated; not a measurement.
{"formula": "LaRhIrAl5", "space_group": "Imm2", "property": "electric field gradients and quadrupole couplings", "method": {"name": "r²SCAN", "program": "dft", "known_error": "These runs use's own PAW data, which differ from the ground state's."}, "notes": ["The gradients are for atoms at rest. Vzz is the tensor's principal value of largest size. A coupling is the size of eQVzz/h, for the isotope's tabulated quadrupole moment Q (Stone, IAEA, INDC(NDS)-0833, 2021). A site's number counts its element's sites in the structure's order.", "Spin–orbit coupling is left out, which can move the gradients at and beside Ir. In our tests it moved some heavy elements' by next to nothing, and Bi's in Bi₂Se₃ by over half.", "At La, Rh, Al1, Al2 and Al3, a coarser mesh of k-points may change the gradient by up to a quarter, or by 0.04 × 10²¹ V/m² where it is small."], "caution": "Some of these results are doubtful; see the notes after them.", "structure": {"cell": {"a": 4.095, "b": 7.256, "c": 9.908}, "sites": [["La", "2a", 0, 0, 0], ["Rh", "2b", 0, 0.5, 0.237], ["Ir", "2b", 0, 0.5, 0.7603], ["Al", "2b", 0, 0.5, 0.0001], ["Al", "4d", 0, 0.1882, 0.3383], ["Al", "4d", 0, 0.1877, 0.6573]], "relaxed_in": "r²SCAN", "starting_structure": "a calculated one from the Open Quantum Materials Database"}, "values": {"sites": {"La": {"Vzz_1e21_V_per_m2": 16.4, "asymmetry": 0.21, "isotope": "139La", "quadrupole_coupling_size_MHz": 81.7, "highest_NQR_line_MHz": 17.4}, "Rh": {"Vzz_1e21_V_per_m2": 1.29, "asymmetry": 0.27}, "Ir": {"Vzz_1e21_V_per_m2": 1.74, "asymmetry": 0.31, "Vzz_axis": "along b", "isotope": "191Ir", "quadrupole_coupling_size_MHz": 34.3, "highest_NQR_line_MHz": 17.4}, "Al1": {"Vzz_1e21_V_per_m2": -6.22, "asymmetry": 0.06, "isotope": "27Al", "quadrupole_coupling_size_MHz": 22.1, "highest_NQR_line_MHz": 6.61}, "Al2": {"Vzz_1e21_V_per_m2": 2.31, "asymmetry": 0.42, "isotope": "27Al", "quadrupole_coupling_size_MHz": 8.2, "highest_NQR_line_MHz": 2.38}, "Al3": {"Vzz_1e21_V_per_m2": 2.14, "asymmetry": 0.88, "isotope": "27Al", "quadrupole_coupling_size_MHz": 7.57, "highest_NQR_line_MHz": 2.04}}}, "ground_state": {"method": "r²SCAN", "program": "dft", "energy_above_hull_meV_per_atom": 59, "magnetic_order": "none"}, "notes_on_the_results": {"notes": ["At Ir, a coarser mesh of k-points changes the gradient by 9%.", "By Löwdin's projections in the DFT code, Ir's d orbitals hold 8.24 electrons, and dxy + dx²−y² − (dxz + dyz)/2 − dz² is +0.02, with z along the axis of Vzz. These counts move charge from anions to cations, so they compare only between sites with like neighbours, and to about 0.03 electron. A positive imbalance makes Vzz more positive, but uneven p orbitals, which aren't counted, often outweigh it.", "The gradient at Ir is less sure than the known error says.", "Where the asymmetry is near 1, Vzz's sign and axis say little."]}, "run_times": {"this_property": ["r²SCAN single point with electric field gradients (8 atoms, 2,880 k-points): 84 s on 4 vCPUs (Intel Xeon).", "r²SCAN single point with electric field gradients on a coarser k-mesh as a check (8 atoms, 1,536 k-points): 60 s on 4 vCPUs (Intel Xeon).", "r²SCAN single point (8 atoms, 576 k-points): 26 s on 4 vCPUs (Intel Xeon).", "Together these used 11 vCPU-minutes."]}}